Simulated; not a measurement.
{"title": "On bare β-Ga₂O₃(010), BBr₃ converts the oxide: one Ga atom leaves with Br ligands, and the rest of the reagent stays", "sort": "conversion", "process": "A model of a step in thermal atomic layer etching. Materials and reagents are varied systematically, so this pair needn't be a known or workable etch.", "surface": "bare β-Ga₂O₃(010). The reacting atom is one of the top Ga atoms, chosen for its low coordination. It starts with 3 O as neighbours.", "notation": "Each energy is that of its equation's right side less the left, so it's negative where energy is released. What isn't in square brackets is a gas.", "series": [{"series": "On oxides, BBr₃ converts the oxide: a metal atom leaves with Br ligands, and the rest of the reagent stays", "what_changes": "the surface", "here": "bare β-Ga₂O₃(010)"}], "method": {"slab": "The slab was cut from the bulk crystal, with 6 planes, of which the lowest 2 are held. Its back is bare and relaxed. For this record DFT relaxed all but the 40 held atoms of the slab's 120 (Ga₄₈O₇₂), in a periodic cell of 11.59 by 12.21 Å at 104° (1.37 nm²) that is 27.5 Å high.", "dft": "Plane-wave PAW DFT in our DFT code, with a cutoff of 570 eV (around which the plane waves fade out), the Γ point alone, Gaussian smearing of 0.02 eV and a dipole correction. Each gas is one molecule in a box, at the same cutoff. Structures were converged on r²SCAN+rVV10's own forces, to 0.03 eV/Å unless a doubt says otherwise, by our optimiser, in which a learned potential only chooses the next point. Each energy is then a single point with a search for lower electronic states, magnetic ones included. The values in HSE06-D3(BJ), rev-vdW-DF2, RPBE and ωB97M-V are such single points on r²SCAN+rVV10's structures, and not those methods' own minima or saddles. RPBE has no dispersion term, so can put a state that dispersion binds, as it does a large adsorbed molecule, far too high.", "search": "Each changed surface was searched with the potential PET-MAD-S 1.6, learned from r²SCAN without spin, with D3(BJ) added, in 432 relaxations from random starts, short hot dynamics, ligands placed anew and hops of anions. Only forms in which every ligand is whole and bonded to some metal atom or the new centre, and no other metal atom has moved by over 1.6 Å, were counted. Those counts include a deeper search, from new starts and with more moves of anions, for the surface with 1 B in place of its Ga atom. Molecules' shapes and spins were searched with the learned potential OrbMol-v2. DFT relaxed the lowest one or few of each, and its own lowest is given. A lower form may exist."}, "known_errors": ["This sort of step hasn't been checked against measurements on surfaces.", "A search with twice the effort and another seed led DFT to a form of one of the changed surfaces over 0.1 eV lower in 11 of 46 repeated cases (by up to 1.33 eV). Those repeats were made without any deeper search. On halides, slabs with 1.5 to 2.1 times the atoms changed 12 cases' energies by 0.076 eV on average (2.1% of their mean size), and by at most 0.22. VASP, on the same structures and where it found the same total moments, changed 26 cases' energies by 0.035 eV on average (1.3% of their mean size), and by at most 0.18. A finer k-mesh changed 24 cases' energies by 0.007 eV on average (0.2% of their mean size), and by at most 0.08.", "With two or more ligands on the atom, one search alone can miss a far lower form. ", "Molecules and crystals passed our check of the changes between like cases, against measured or tabulated enthalpies, which include the vibrations that these energies lack. r²SCAN+rVV10's mean errors, with their shares of the enthalpies' mean size, were 0.17 eV (5%) for 19 sublimations of halides, 0.10 eV (9%) for 13 gaseous dimers and adducts, 0.31 eV (33%) for 9 gas reactions that each exchange two to four F for Cl (half of it from InF₃ alone) and 0.33 eV (35%) for 4 reactions that form gaseous acetylacetonates. In the first two groups its values mostly lie above the enthalpies. On r²SCAN+rVV10's structures the four shares were 4, 8, 50 and 52% in HSE06-D3(BJ); 11, 10, 39 and 46% in rev-vdW-DF2; 43, 42, 41 and 53% in RPBE; 4, 5, 35 and 24% in ωB97M-V.", "Energies are electronic ones, extrapolated to no smearing, with no zero-point, thermal or entropy terms and no spin–orbit coupling. They hold for this slab and coverage, and the slab's size wasn't varied for this case.", "These are differences between minima. No barrier was calculated, nor any decomposition of the ligands, and each gas is the one written molecule, though some would condense or form larger ones.", "A conversion counts from the free reagent and the bare surface, so it includes the binding of all that stays. The merely adsorbed reagent may lie far lower, so a negative value doesn't show that the oxide is etched."], "values": [{"quantity": "energy of the conversion", "definition": "[the starting surface] + BBr₃ → [the surface with 1 B in place of its Ga atom] + GaBr₃", "eV": {"r²SCAN+rVV10": -3.02, "HSE06-D3(BJ)": -3.06, "rev-vdW-DF2": -3.09, "RPBE": -3.29, "ωB97M-V": -3.2}, "agreement": "The 4 methods with dispersion agree on the sign, and span 0.18 eV, or 6% of r²SCAN+rVV10's value. RPBE, without dispersion, has the same sign as r²SCAN+rVV10."}], "states": {"about": "All of these are r²SCAN+rVV10's, unless a key names another method. An atom's number is its place in the cell, and a bonded neighbour is any atom within about 1.3 times the sum of the covalent radii. A slab's gap and edges are those of the whole thin slab at its k-points, surface states and underside included, so they aren't the material's own. Where a molecule has no bound empty level, its LUMO is a state of its box. The dipole is the whole cell's, and is positive where its positive end is on top. Numbers differ from state to state. Positions are those of the reacting atom, its ligands and their bonded neighbours, or of the atoms around a vacancy, with the vacuum along +z.", "each": [{"state": "the starting surface", "formula": "Ga₄₈O₇₂", "bonded_neighbours_Å": {"Ga104": "O111 1.73, O116 1.79, O98 1.83"}, "bonds_that_tie_it_to_the_surface_Å": {"Ga104": [1.73, 1.79, 1.83]}, "bader_charges_e": {"Ga104": 1.85}, "gap_eV": {"r²SCAN+rVV10": 1.92, "HSE06-D3(BJ)": 3.11}, "band_edges_from_the_vacuum_eV": {"r²SCAN+rVV10": {"highest_filled": -6.41, "lowest_empty": -4.48}, "HSE06-D3(BJ)": {"highest_filled": -7.19, "lowest_empty": -4.08}}, "dipole_e_Å": 0.0, "positions_Å": "O98 4.44 11.78 12.22; Ga104 4.29 10.41 13.43; O111 2.68 9.92 13.80; O116 5.84 9.57 13.76"}, {"state": "BBr₃", "formula": "BBr₃", "bonded_neighbours_Å": {"B1": "Br4 1.90, Br3 1.90, Br2 1.90"}, "bader_charges_e": {"B1": 1.73, "Br4": -0.58}}, {"state": "the surface with 1 B in place of its Ga atom", "formula": "Ga₄₇BO₇₂", "bonded_neighbours_Å": {"B120": "O110 1.34, O115 1.42, O98 1.44"}, "bonds_that_tie_it_to_the_surface_Å": {"B120": [1.34, 1.42, 1.44]}, "bader_charges_e": {"B120": 2.41}, "gap_eV": {"r²SCAN+rVV10": 1.94, "HSE06-D3(BJ)": 3.13}, "band_edges_from_the_vacuum_eV": {"r²SCAN+rVV10": {"highest_filled": -6.45, "lowest_empty": -4.5}, "HSE06-D3(BJ)": {"highest_filled": -7.23, "lowest_empty": -4.1}}, "dipole_e_Å": -0.03, "positions_Å": "O98 4.45 11.60 12.35; O110 3.17 9.97 13.58; O115 5.57 9.79 13.50; B120 4.36 10.46 13.21"}, {"state": "GaBr₃", "formula": "GaBr₃", "bonded_neighbours_Å": {"Ga1": "Br4 2.25, Br3 2.25, Br2 2.25"}, "bader_charges_e": {"Ga1": 1.37, "Br2": -0.46, "Br3": -0.46, "Br4": -0.46}, "homo_lumo_gap_eV": {"r²SCAN+rVV10": 4.74, "HSE06-D3(BJ)": 5.56}, "positions_Å": "Ga1 8.22 8.11 8.13; Br2 9.31 8.33 6.18; Br3 6.70 6.47 8.38; Br4 8.63 9.52 9.83"}]}, "run_times": ["r²SCAN+rVV10 relaxation in our DFT code, with the learned potential PET-MAD choosing the steps, 2 runs (120 atoms): 58 to 80 s each on 16 vCPUs (AMD EPYC).", "r²SCAN+rVV10 single point in our DFT code, with a search for lower electronic states, 2 runs (120 atoms): 66 to 97 s each on 16 vCPUs (AMD EPYC).", "search for low forms with the learned potential PET-MAD and D3(BJ), 4 runs (120 to 122 atoms): 1,278 to 3,178 s each on 16 vCPUs (AMD EPYC, Intel Xeon).", "search for low forms with the learned potential PET-MAD and D3(BJ) (120 atoms): 2,287 s on 32 vCPUs (AMD EPYC).", "rev-vdW-DF2 single point in our DFT code, with a search for lower electronic states, 2 runs (120 atoms): 42 to 80 s each on 16 vCPUs (AMD EPYC).", "RPBE single point in our DFT code, with a search for lower electronic states, 2 runs (120 atoms): 30 to 62 s each on 16 vCPUs (AMD EPYC).", "HSE06-D3(BJ) single point in our DFT code, with a search for lower electronic states (120 atoms): 12 s on one H200.", "ωB97M-V single point in our DFT code, with a search for lower electronic states, 2 runs (120 atoms): 27 to 31 s each on one H200.", "search for a molecule's low forms with the learned potential OrbMol-v2, 2 runs (4 atoms): 11 to 12 s each on 8 vCPUs (AMD EPYC).", "r²SCAN+rVV10 relaxation of a molecule in our DFT code, with the learned potential OrbMol-v2 choosing the steps, 2 runs (4 atoms): 14 s each on 16 vCPUs (AMD EPYC).", "r²SCAN+rVV10 single point of a molecule in our DFT code, with a search for lower electronic states, 2 runs (4 atoms): 27 to 34 s each on 8 vCPUs (AMD EPYC).", "rev-vdW-DF2 single point of a molecule in our DFT code, with a search for lower electronic states, 2 runs (4 atoms): 21 to 23 s each on 8 vCPUs (AMD EPYC).", "RPBE single point of a molecule in our DFT code, with a search for lower electronic states, 2 runs (4 atoms): 9 to 10 s each on 8 vCPUs (AMD EPYC).", "HSE06-D3(BJ) single point of a molecule in our DFT code, with a search for lower electronic states, 2 runs (4 atoms): 11 to 12 s each on one H200.", "ωB97M-V single point of a molecule in our DFT code, with a search for lower electronic states, 2 runs (4 atoms): 12 to 16 s each on one H200.", "HSE06-D3(BJ) single point in our DFT code, with a search for lower electronic states (120 atoms): 15 s on one H100."]}